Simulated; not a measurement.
{"formula": "Sr8P5Se", "space_group": "I-4", "property": "electric field gradients and quadrupole couplings", "method": {"name": "r²SCAN+rVV10", "program": "dft", "known_error": "In our tests on 74 crystals, 83 quadrupole couplings of various elements lay typically 10% from the measured ones, and within 25% four times in five, though small ones can be far off."}, "notes": ["The gradients are for atoms at rest. Vzz is the tensor's principal value of largest size. A coupling is the size of eQVzz/h, for the isotope's tabulated quadrupole moment Q (Stone, IAEA, INDC(NDS)-0833, 2021). A site's number counts its element's sites in the structure's order."], "caution": "Some of these results are doubtful; see the notes after them.", "values": {"sites": {"Sr1": {"Vzz_1e21_V_per_m2": -2.32, "asymmetry": 0.92, "Vzz_axis": "at 71° to its shortest bond (to P)", "isotope": "87Sr", "quadrupole_coupling_size_MHz": 17.1, "highest_NQR_line_MHz": 2.65}, "Sr2": {"Vzz_1e21_V_per_m2": -3.41, "asymmetry": 0.88, "Vzz_axis": "at 45° to its shortest bond (to P)", "isotope": "87Sr", "quadrupole_coupling_size_MHz": 25.2, "highest_NQR_line_MHz": 3.92}, "P1": {"Vzz_1e21_V_per_m2": 1.97, "asymmetry": 0.0}, "P2": {"Vzz_1e21_V_per_m2": 2.06, "asymmetry": 0.37}, "Se": {"Vzz_1e21_V_per_m2": 3.88, "asymmetry": 0.0}}}, "structure": {"cell": {"a": 9.247, "c": 9.216}, "sites": [["Sr", "8g", 0.069, 0.3165, 0.9396], ["Sr", "8g", 0.07, 0.1767, 0.307], ["P", "2a", 0, 0, 0], ["P", "8g", 0.1277, 0.2496, 0.6231], ["Se", "2c", 0, 0.5, 0.25]], "relaxed_in": "r²SCAN+rVV10", "starting_structure": "a guess, made by putting other elements into another crystal's structure, and relaxing or resizing it with learned potentials"}, "ground_state": {"method": "r²SCAN+rVV10", "program": "dft", "energy_above_hull_meV_per_atom": 9, "magnetic_order": "none"}, "notes_on_the_results": {"notes": ["At P1, P2 and Se, a coarser mesh of k-points may change the gradient by up to a quarter, or by 0.04 × 10²¹ V/m² where it is small.", "Where the asymmetry is near 1, Vzz's sign and axis say little.", "The remaining notes are on the crystal's structure and ground state.", "The ground state's Fermi level lies about 0.3 eV below a gap of about 2.0 eV, with 1 hole between them for every 14 atoms."]}, "run_times": {"this_property": ["r²SCAN+rVV10 single point with electric field gradients, 2 runs (14 atoms): 15 s (256 k-points) and 31 s (500 k-points) on 16 vCPUs (AMD EPYC)."]}}